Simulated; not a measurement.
{"formula": "C12H8Br2FeN4", "space_group": "Pnnm", "property": "Bader charges", "method": {"name": "r²SCAN+rVV10, with Bader's analysis of the density", "program": "our DFT code", "known_error": "In our tests on over 100 crystals, our DFT code's and VASP's mean charges of an element differed by 0.01 e in the median, and by about 0.3 e at most, in perchlorates, where our DFT code's match a calculation with all the electrons."}, "notes": ["Sites are numbered by element in the order of the structure's list, and are given only where an element's atoms differ by 0.05 e or more.", "A Bader charge is not an oxidation state: in a salt it's usually smaller, and in an alloy it also counts how the atoms share the space.", "Our own script averages the atoms' charges, and gives any maximum of the density on a bond between two like atoms of a non-metal or metalloid to those atoms.", "The remaining notes are on the crystal's structure and ground state.", "Without a U, the gap in r²SCAN+rVV10 of a compound with moments on an open d shell can be several times too narrow.", "r²SCAN+rVV10 can choose the wrong magnetic order, or give one to a crystal that really has none."], "caution": "The crystal's structure or ground state is in some doubt; see the notes after the results.", "values": {"mean_charges_e": {"Fe": 1.31, "C": 0.36, "N": -1.3, "H": 0.11, "Br": -0.64}, "charges_of_unlike_sites_e": {"C1": 0.94, "C2": 0.58, "C3": 0.09, "C4": 0.01, "C5": 0.52, "C6": 0.01, "N1": -1.26, "N2": -1.35, "H1": 0.1, "H2": 0.15, "H3": 0.12, "H4": 0.07}, "mean_basin_volumes_Å3": {"Fe": 10.7, "C": 10.7, "N": 18.7, "H": 5.9, "Br": 33.3}}, "structure": {"cell": {"a": 6.915, "b": 26.867, "c": 3.685}, "sites": [["Fe", "2a", 0, 0, 0], ["C", "4g", -0.0527, 0.2004, 0], ["C", "4g", 0.0142, 0.1125, 0], ["C", "4g", 0.0854, 0.1611, 0], ["C", "4g", 0.2853, 0.1689, 0], ["C", "4g", 0.3211, 0.0801, 0], ["C", "4g", 0.4027, 0.1272, 0], ["N", "4g", 0.1747, 0.7702, 0], ["N", "4g", 0.1289, 0.0726, 0], ["H", "4g", 0.1397, 0.8945, 0], ["H", "4g", 0.3438, 0.2062, 0], ["H", "4g", 0.4108, 0.047, 0], ["H", "4g", 0.4416, 0.869, 0], ["Br", "4g", 0.2561, 0.4711, 0]], "relaxed_in": "r²SCAN+rVV10", "starting_structure": "a measured one from the Crystallography Open Database"}, "ground_state": {"method": "r²SCAN+rVV10", "program": "our DFT code", "energy_above_hull_meV_per_atom": 290, "magnetic_order": "antiferromagnetic"}, "notes_on_the_results": {"notes": ["The basins leave out 4% of the cell, where the density is under 0.001 electrons per bohr³.", "The remaining notes are on the crystal's structure and ground state.", "The crystal's relaxation moved far from the starting structure.", "Its volume ends 7% smaller than in the measured structure from which it began. The calculation leaves out thermal and zero-point expansion."]}, "run_times": {"this_property": ["Our DFT code, r²SCAN+rVV10 single point with Bader charges (108 atoms, 30 k-points, spin-polarised): 4.4 min on 16 vCPUs (AMD EPYC)."]}}